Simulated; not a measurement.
{"formula": "Ti2FeAl2", "space_group": "I4_1/amd", "property": "electric field gradients and quadrupole couplings", "method": {"name": "r²SCAN", "program": "dft", "known_error": "In our tests on 74 crystals, none a known magnet or with a U, 83 quadrupole couplings lay typically 10% from the measured ones, but small ones can be far off, and in four salts with nearly degenerate d orbitals Fe's Mössbauer splittings were mostly 1.6 to 3 times too large."}, "notes": ["The gradients are for atoms at rest. Vzz is the tensor's principal value of largest size. A coupling is the size of eQVzz/h, for the isotope's tabulated quadrupole moment Q (Stone, IAEA, INDC(NDS)-0833, 2021).", "The gradients are those of the magnetic state, whose order, uneven filling of the orbitals or slight distortion can give a site a gradient or an asymmetry that the structure's symmetry forbids. Where it makes a site's atoms differ, the largest is given. An NQR line leaves out the hyperfine field of that order, which would split it.", "The remaining notes are on the crystal's structure and ground state.", "r²SCAN puts the magnetic metals Cr, Fe and Co too low in energy beside many of their compounds, so one that has been made can seem unstable, most of all where that element is among its competing phases."], "caution": "Some of these results are doubtful; see the notes after them.", "structure": {"origin_choice": 2, "cell": {"a": 4.108, "c": 18.556}, "sites": [["Ti", "8e", 0, 0.25, 0.0543], ["Fe", "4a", 0, 0.75, 0.125], ["Al", "8e", 0, 0.25, 0.1992]], "relaxed_in": "r²SCAN", "starting_structure": "a calculated one from the Alexandria database"}, "values": {"sites": {"Ti": {"Vzz_1e21_V_per_m2": 5.49, "asymmetry": 0.39, "isotope": "49Ti", "quadrupole_coupling_size_MHz": 32.8, "highest_NQR_line_MHz": 6.92}, "Fe": {"Vzz_1e21_V_per_m2": 2.09, "asymmetry": 0.0}, "Al": {"Vzz_1e21_V_per_m2": 2.16, "asymmetry": 0.7, "Vzz_axis": "at right angles to c", "isotope": "27Al", "quadrupole_coupling_size_MHz": 7.66, "highest_NQR_line_MHz": 2.13}}}, "ground_state": {"method": "r²SCAN", "program": "dft", "energy_above_hull_meV_per_atom": 121, "magnetic_order": "ferrimagnetic", "kind_of_order_is_decided_in_this_method": false}, "notes_on_the_results": {"notes": ["By Löwdin's projections, Al's p orbital along the axis of Vzz holds 0.79 electrons, and the two across it 0.91 each on average. These counts move charge from anions to cations, so they compare only between sites with like neighbours, and to about 0.03 electron. In our tests an imbalance of under 0.2 electron followed the gradient poorly.", "At Ti and Fe, a coarser mesh of k-points may change the gradient by up to a quarter, or by 0.04 × 10²¹ V/m² where it is small.", "The remaining notes are on the crystal's structure and ground state.", "The magnetic order is undecided, since the lowest states are too close to rank with confidence. DFT often gives a metal weak moments that the real one lacks, so this one's may not be real."]}, "run_times": {"this_property": ["r²SCAN single point with electric field gradients, 2 runs (10 atoms, spin-polarised): 49 s (1,600 k-points) and 86 s (2,352 k-points) on 16 vCPUs (Intel Xeon).", "r²SCAN single point (10 atoms, 576 k-points, spin-polarised): 29 s on 16 vCPUs (Intel Xeon).", "Together these used 44 vCPU-minutes."]}}